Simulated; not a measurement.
{"formula": "AgMgGaF6", "space_group": "P-31c", "property": "relaxed structure and formation energy", "method": {"name": "r²SCAN", "program": "dft", "known_error": "On oxides and halides in our tests, it missed measured formation enthalpies by 0.07 eV per atom and volumes by 1% on average. Its competing phases and elements may have used any of our builds. Put on one zero, their energies agreed within 0.13 meV per atom in nine of ten, but about one magnetic run in fifty ended in another state."}, "notes": ["A learned potential took the relaxation's first steps, and DFT finished it. No distortion of lower symmetry was looked for, except any that an order of spins or orbitals brings, so the crystal may be unstable against one.", "The hull is built from a list of measured and predicted phases of these elements, in the same method. Most of those were relaxed by a learned potential and then loosely by DFT, which in a few left the potential's cell as it was.", "In our tests the cohesive energies of 22 transition metals missed by 0.4 eV per atom on average, and a compound carries its elements' errors in proportion.", "The formation energy is relative to fcc Ag, hcp Mg, α-Ga and F₂ molecules.", "Our list of phases has no other structure of this formula, so none was compared.", "r²SCAN puts Cu's and Ag's filled d levels too high, so such a compound's gap is typically 1 to 2 eV too narrow, and can close."], "values": {"formation_energy_eV_per_atom": -2.819, "energy_above_hull_meV_per_atom": 28, "cohesive_energy_eV_per_atom": 4.23, "band_gap_eV": 2.98, "gap_is_direct": true, "least_direct_gap_eV": 2.98, "density_g_per_cm3": 4.35, "volume_Å3_per_atom": 13.39, "magnetic_order": "none", "dimensions_of_bonding": 3, "is_polar": false, "nearest_neighbours_Å": {"Ga–F": 1.9, "Mg–F": 1.99, "Ag–F": 2.47}, "neighbours": {"Ag": "6 F at 2.47 Å [AgF₆ octahedron, angles 86 to 94°]", "Mg": "6 F at 1.99 Å [MgF₆ octahedron, angles 77 to 95°]", "Ga": "6 F at 1.90 Å [GaF₆ octahedron, angles 81 to 95°]", "F": "1 Ga at 1.90 Å, 1 Mg at 1.99 Å and 1 Ag at 2.47 Å"}, "shortest_distances_of_other_pairs_Å": {"Mg–Ga": 3.0, "Ag–Mg": 3.95, "Ag–Ga": 3.95}, "lowest_mixture_of_other_formulas": [{"formula": "Ag2MgGaF7", "space_group": "Imma", "share_of_atoms": 0.611, "formation_energy_eV_per_atom": -2.557, "structure_is_by_analogy": true}, {"formula": "GaF3", "space_group": "R-3c", "share_of_atoms": 0.222, "formation_energy_eV_per_atom": -2.903, "structure_is_from": "the Materials Project"}, {"formula": "MgF2", "space_group": "P4_2/mnm", "share_of_atoms": 0.167, "formation_energy_eV_per_atom": -3.835, "structure_is_from": "the Materials Project"}], "energy_above_that_mixture_meV_per_atom": 28}, "structure": {"cell": {"a": 5.202, "c": 10.284}, "sites": [["Ag", "2b", 0, 0, 0], ["Mg", "2c", "1/3", "2/3", 0.25], ["Ga", "2d", "2/3", "1/3", 0.25], ["F", "12i", 0.0132, 0.3806, 0.6482]], "relaxed_in": "r²SCAN", "before_relaxation": {"source": "a calculated one from the Alexandria database", "space_group": "P-31c", "cell": {"a": 5.296, "c": 10.485}, "sites": [["Ag", "2b", 0, 0, 0], ["Mg", "2c", "1/3", "2/3", 0.25], ["Ga", "2d", "2/3", "1/3", 0.25], ["F", "12i", 0.0126, 0.381, 0.6488]]}}, "notes_on_the_results": {"notes": ["Through its 6 F, Ag shares corners with 6 Mg and 6 Ga. Through its 6 F, Mg shares edges with 3 Ga, and corners with 6 Ag. Through its 6 F, Ga shares edges with 3 Mg, and corners with 6 Ag.", "No moments survive from a start with parallel spins.", "The band gap is direct, at Γ."]}, "run_times": {"relaxation_and_ground_state": ["The learned potential PET-MAD, first guess at the structure, which DFT may not use (18 atoms): 13 s on 4 vCPUs (AMD EPYC).", "r²SCAN single point (18 atoms, 48 k-points, spin-polarised): 15 s on 4 vCPUs (AMD EPYC).", "r²SCAN relaxation (18 atoms, 48 k-points, 7 steps): 18 s on 4 vCPUs (AMD EPYC).", "r²SCAN relaxation (18 atoms, 196 k-points, 2 steps): 18 s on 16 vCPUs (Intel Xeon).", "r²SCAN single point with band energies, 2 runs (18 atoms, 48 k-points): 14 s (bands at 27 k-points) and 17 s (bands at 35 k-points) on 4 vCPUs (AMD EPYC).", "Together these used 9.9 vCPU-minutes."]}}